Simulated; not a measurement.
{"formula": "BiSc(BO3)2", "space_group": "R-3", "property": "point defect", "of": {"defect": "Pb on Bi's site"}, "method": {"name": "HSE06 supercell at one k-point, with the atoms held where r²SCAN left them after a search in PBEsol, and corrected for its size", "program": "VASP 6.6.1, with our DFT code for the band gap and the permittivities, and pydefect 0.10.1 for the correction", "known_error": "Only two deep acceptors' levels were checked, which were 0.06 and 0.13 eV deeper than measured; it binds localised holes less deeply than our study in r²SCAN, by up to 2 eV in the widest gaps."}, "notes": ["Charges from +1 to −1 were calculated, in a supercell of 80 atoms whose images lie 9.9 Å apart. There, at one mean-value k-point, away from Γ, VASP relaxed nine defect structures with PBEsol, and then, with r²SCAN, the best at each charge that the defect held. A relaxation stops, often at its first step in the second functional, once it is predicted to gain under 4 meV more in the first or 8 meV in the second, and that gain is counted. One that runs out of steps may have up to 50 meV left. The size correction (after Kumagai and Oba) uses a static permittivity of 19 to 22 by axis.", "Spin–orbit coupling is left out, and could move a level in the 6p shell of Pb by half an eV or more, though hardly one in its 6s shell.", "Only the nearest neighbours are listed, so longer bonds may be left out.", "In such a compound of Bi, HSE06's gap may be too wide as well as too narrow, and the levels' depths err with it.", "The remaining notes are on the crystal's structure and ground state.", "With spin–orbit coupling a gap in r²SCAN is usually too narrow, so it needn't be nearer the real one than the gap without."], "values": {"host_band_gap_eV": 5.13, "stable_charges": [1, -1], "transition_levels": [{"charges": "+1/-1", "above_valence_band_eV": 1.26, "below_conduction_band_eV": 3.86}]}, "structure": {"cell": {"a": 4.949, "c": 16.133}, "sites": [["Bi", "3a", 0, 0, 0], ["Sc", "3b", 0, 0, 0.5], ["B", "6c", 0, 0, 0.2438], ["O", "18f", 0.0341, 0.2937, 0.2448]], "relaxed_in": "r²SCAN", "starting_structure": "a calculated one, made by putting other elements into a structure from the Materials Project or the Crystallography Open Database and relaxing it with the learned potential PET-OMat"}, "ground_state": {"method": "r²SCAN", "program": "our DFT code", "energy_above_hull_meV_per_atom": 0, "magnetic_order": "none"}, "notes_on_the_results": {"notes": ["VASP then ran HSE06 on four of the defect's structures and on the perfect cell, with the atoms held. Those are the states that were stable in r²SCAN or might become so, and the hybrid hasn't tested any other charge. The valence-band top is the perfect cell's highest level, moved by r²SCAN's step from its k-point to the true top, and the gap of 5.1 eV is HSE06's by our DFT code. These values leave out spin–orbit coupling, which narrows the ground state's gap by 0.79 eV.", "As the Fermi level rises through the gap, the defect's charge goes from +1 to −1. (+1/−1) lies 1.26 eV above the valence-band top and 3.86 eV below the conduction-band bottom. It takes more than one electron at once (negative U), and there the charge 0 lies 0.13 eV higher.", "Counting from the valence-band top, the study from r²SCAN's energies, in the same gap, has (+1/0) at 1.22 eV; (0/−1) at 1.38 eV. That study's energy at a charge of 0 isn't plain r²SCAN's, whose self-interaction tends to spread a carrier. The trapped hole's energy is taken from its orbital, as calculated in the same structure without that carrier.", "At a charge of −1, it has 6 O at 2.52 Å, where Bi had 6 O at 2.40 Å. At a charge of +1, it has 6 O at 2.24 Å, where Bi had 6 O at 2.40 Å.", "With self-interaction taken out, the study in r²SCAN traps a hole 1.38 eV from the valence-band top, at a charge of 0. Methods can differ by half an eV or more on such a carrier, even on one structure.", "The remaining notes are on the crystal's structure and ground state.", "Without spin–orbit coupling, a wide gap in r²SCAN of an oxide of Bi is typically within about 10% of the measured edge of absorption."]}, "run_times": {"this_property": ["Our DFT code, r²SCAN single point (10 atoms, 98 k-points): 6 s on 4 vCPUs (AMD EPYC).", "Our DFT code, HSE06 single point with band energies (10 atoms, 4×4×4 k-mesh, bands at 2 k-points): 20 s on 16 vCPUs (AMD EPYC).", "Our DFT code, r²SCAN single point with band energies (10 atoms, 196 k-points, bands at 4 k-points): 7 s on 4 vCPUs (AMD EPYC).", "Our DFT code, r²SCAN DFPT Γ-point phonons, permittivity and Born charges with their ground state (10 atoms, 98 k-points, further k-points of its own for the field's response): 19 s on 16 vCPUs (AMD EPYC).", "pydefect, finite-size charge corrections, 15 runs: 2 to 4 s each on 4 vCPUs, summing to 37 s.", "Its runs, timed or not, include those on the perfect crystal, and the semilocal search for the defect's structures."]}}